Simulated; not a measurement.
{"formula": "RbBaCrO4", "space_group": "Pnma", "property": "relaxed structure and formation energy", "method": {"name": "r²SCAN+U (U = 1 eV on Cr)", "program": "dft", "known_error": "On oxides and halides with a U in our tests, it missed measured formation enthalpies by 0.03 eV per atom and volumes by 1% on average. Its competing phases and elements may have used any of our builds. Put on one zero, their energies agreed within 0.13 meV per atom in nine of ten, but about one magnetic run in fifty ended in another state."}, "notes": ["A learned potential took the relaxation's first steps, and DFT finished it. No distortion of lower symmetry was looked for, except any that an order of spins or orbitals brings, so the crystal may be unstable against one.", "The hull is built from a list of measured and predicted phases of these elements, in the same method. Most of those were relaxed by a learned potential and then loosely by DFT, which in a few left the potential's cell as it was.", "The energies of the metals with a U, and of O₂, F₂ and Cl₂, each have a shift that is fitted to measured formation enthalpies.", "A label such as O1 counts that element's sites, in the structure's order.", "The formation energy is relative to bcc Rb, bcc Ba, Cr's fitted energy and O₂'s fitted energy.", "Our list of phases has no other structure of this formula, so none was compared.", "r²SCAN+U can choose the wrong magnetic order, or give one to a crystal that really has none."], "caution": "Some of these results are doubtful; see the notes after them.", "values": {"formation_energy_eV_per_atom": -2.447, "energy_above_hull_meV_per_atom": 0, "band_gap_eV": 0.4, "gap_is_direct": true, "least_direct_gap_eV": 0.4, "density_g_per_cm3": 4.66, "volume_Å3_per_atom": 17.26, "magnetic_order": "ferromagnetic", "kind_of_order_is_decided_in_this_method": false, "net_moment_μB_per_formula_unit": 1.0, "dimensions_of_bonding": 3, "is_polar": false, "nearest_neighbours_Å": {"Cr–O": 1.69, "Ba–O": 2.72, "Rb–O": 2.84}, "neighbours": {"Rb": "10 O at 2.84 to 3.25 Å [1 more O at 3.72 Å]", "Ba": "9 O at 2.72 to 3.20 Å", "Cr": "4 O (1 at 1.69, 2 at 1.70 and 1 at 1.71 Å) [CrO₄ tetrahedron]", "O1": "1 Cr at 1.69 Å, 3 Ba (1 at 2.78 and 2 at 3.20 Å) and 1 Rb at 2.84 Å", "O2": "1 Cr at 1.71 Å, 2 Ba at 2.73 and 2.88 Å and 3 Rb (2 at 2.97 and 1 at 3.23 Å)", "O3": "1 Cr at 1.70 Å, 2 Ba at 2.72 and 2.80 Å and 3 Rb (1 at 3.04, 1 at 3.17 and 1 at 3.25 Å)"}, "shortest_distances_of_other_pairs_Å": {"Rb–Cr": 3.36, "Ba–Cr": 3.42, "Rb–Ba": 3.93}, "lowest_mixture_of_other_formulas": [{"formula": "Ba2CrO4", "space_group": "Pnma", "share_of_atoms": 0.5, "formation_energy_eV_per_atom": -2.773, "structure_is_from": "the Materials Project"}, {"formula": "Rb2CrO4", "space_group": "Pnma", "share_of_atoms": 0.5, "formation_energy_eV_per_atom": -2.085, "structure_is_from": "the Materials Project"}], "energy_above_that_mixture_meV_per_atom": -18}, "structure": {"cell": {"a": 7.884, "b": 5.899, "c": 10.393}, "sites": [["Rb", "4c", 0.1552, 0.25, 0.084], ["Ba", "4c", 0.4937, 0.25, 0.8069], ["Cr", "4c", 0.2293, 0.25, 0.4167], ["O", "4c", 0.0152, 0.25, 0.4259], ["O", "4c", 0.3007, 0.25, 0.5717], ["O", "8d", 0.2027, 0.5156, 0.8365]], "relaxed_in": "r²SCAN+U (U = 1 eV on Cr)", "before_relaxation": {"source": "a guess, made by putting other elements into another crystal's structure, and relaxing or resizing it with learned potentials", "space_group": "Pnma", "cell": {"a": 7.924, "b": 5.929, "c": 10.386}, "sites": [["Rb", "4c", 0.1537, 0.25, 0.0817], ["Ba", "4c", 0.4986, 0.25, 0.8032], ["Cr", "4c", 0.2233, 0.25, 0.4177], ["O", "4c", 0.0105, 0.25, 0.4293], ["O", "4c", 0.3061, 0.25, 0.5701], ["O", "8d", 0.2128, 0.5137, 0.8376]]}}, "notes_on_the_results": {"notes": ["The lowest orders that were compared lie within 1 meV per magnetic atom of each other, so in this method the crystal would order only below about 10 K, if at all, unless other pairs of spins couple more strongly.", "Through its 9 O, Ba shares faces with 2 Ba, edges with 2 Ba and 3 Cr, and corners with 2 Ba and 3 Cr. Through its 4 O, Cr shares edges with 3 Ba, and corners with 3 Ba. That count leaves out Rb.", "The relaxed crystal is itself among the listed phases, one built by analogy with a form of RbBaMnO₄.", "The magnetic order is undecided, since the lowest states are too close to rank with confidence.", "The gap depends on the order: in r²SCAN+U and on the same k-points, another state, with opposed spins and no net moment, has a gap that is 0.29 eV wider.", "Occupations of the d shells' natural orbitals, out of 1 for each spin, with U = 1 eV on Cr: Cr, majority 0.96, 0.43 × 2, 0.42, 0.38 and minority 0.39, 0.38, 0.37, 0.34, 0.27.", "The electrons with a U may settle in several states, and this is the lowest that a search found in this cell.", "The band gap is direct, at Γ. Both edges of the gap belong to the majority spin.", "In our tests on oxides of tetravalent or pentavalent Cr, so narrow a gap in r²SCAN with a U was typically a quarter of HSE06's. So it may be several times too narrow, though the only one that we could set against measurement was too wide."]}, "run_times": {"relaxation_and_ground_state": ["The learned potential PET-OMat, first guess at the structure, which DFT may not use (28 atoms): 12 s on 4 vCPUs (AMD EPYC).", "r²SCAN+U single point, 5 runs (28 atoms): from 24 s (36 k-points, light settings) to 77 s (24 k-points, spin-polarised) on 4 vCPUs (Intel Xeon), summing to 4.0 min.", "r²SCAN+U single point, 22 runs (spin-polarised): from 12 s (28 atoms, 36 k-points, light settings) to 1.8 min (56 atoms, 48 k-points) on 16 vCPUs, summing to 14 min.", "r²SCAN+U search for the lowest filling of the orbitals, 2 runs (28 atoms, 8 k-points, spin-polarised, light settings): 42 s to 7.7 min each on 4 vCPUs (Intel Xeon).", "r²SCAN+U relaxation (28 atoms, 54 k-points, spin-polarised, 6 steps): 63 s on 16 vCPUs (Intel Xeon).", "r²SCAN+U single point with band energies, 2 runs (28 atoms, 96 k-points, spin-polarised): 33 s (bands at 4 k-points) and 81 s (bands at 72 k-points) on 16 vCPUs (Intel Xeon).", "Together these used 5.5 vCPU-hours."]}}